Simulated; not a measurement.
{"material": "amorphous SiO₂/largely crystalline HfO₂ with an oxide layer of 75% Te and 25% Dy", "family": "dipole layers between amorphous silica and largely crystalline hafnia", "design": {"dopant": "Te", "codopant": "Dy", "share": 25}, "added_cations_1e14_per_cm2": {"Dy": 1.81, "Te": 5.44}, "method": "Learned potentials made this structure. NEP89 quenched the two films, and PET-MAD relaxed them, and then, with every mass set to 25 u, melted the middle of the stack at 5000 K, held it at 3200 K for 4.5 ps, cooled it to 1400 K in 9 ps and then to 100 K, and relaxed it. r²SCAN in our DFT code at 500 eV (PAW, Γ point, dipole correction) then relaxed it for up to 12 steps, towards 0.12 eV/Å. Atoms tagged 0 stayed where the potentials put them, and those tagged 2 moved as one body. The undoped stacks' and crystalline oxides' values were calculated beforehand in our DFT code, with the same PAW files. A threshold shift is the vacuum step of a blank, which is the same stack with a layer of HfO₂, less this stack's. The learned potential is poor for open 4f shells, so it melted Y in place of Dy, and only the DFT relaxation tells the two apart. There Dy is trivalent, with its 4f electrons held in the core, so their levels are left out of the gap.", "check_against_measurements": "This method missed its check: for six elements, differences between mean shifts were 0.32 V off, where 0.25 was allowed and predicting no change gives 0.44. That supports a large change's direction, and not its size. The other quantities are unchecked. Measured with Dy alone, in other stacks: about −0.25 V from a 1 nm cap, of which an unknown share reached the interface (Van Elshocht et al., Journal of Vacuum Science and Technology B 27, 209, 2009). No measured shift was compared for Te.", "limits": "There is no silicon channel, gate metal or fixed charge, and the layer was put at the interface by hand. The potentials have no explicit long-range electrostatics. PET-MAD's energies favour large dipoles more than r²SCAN's do, so it probably exaggerates differences between layers. The slab's free faces can set its gap. The melt's height is fixed by an assumed volume for each oxide, which the added thickness mostly repeats.", "note": "This is one small glass. Its step scatters from glass to glass by 0.6 to 1.2 V, depending on the layer, so only the mean of many is a prediction. A state's shares are as our DFT code divides it among the atoms, and another division would give other shares.", "caution": "Some of these results are doubtful; see the notes after them.", "zero_of_the_shifts": "The blank only adds HfO₂ to HfO₂, which should shift nothing, yet its vacuum step lies 0.26 ± 0.05 V from that of the stack with no layer, for an unknown cause. So the zero of these shifts is unsure by about that much, and those from the blank were mostly more negative than the measured ones.", "threshold_shift_of_all_cells_V": {"mean": -0.775, "standard_error": 0.076, "cells": 127, "mean_from_the_stack_with_no_layer": -0.503}, "r2SCAN": {"vacuum_step_hafnia_less_silica_eV": -1.282, "slab_gap_eV": 3.425, "highest_filled_state_shares": {"O": 0.73, "Si": 0.0, "Hf": 0.03, "Te": 0.23, "Dy": 0.0}, "lowest_empty_state_shares": {"O": 0.45, "Si": 0.0, "Hf": 0.07, "Te": 0.46, "Dy": 0.01}, "threshold_shift_V": 0.284, "largest_force_left_eV_per_angstrom": 0.089, "dopants": {"Dy": {"effective_coordination_number": 5.85, "oxygen_bond_angstrom": 2.272, "share_of_its_oxygens_on_Si": 0.36, "share_of_its_oxygens_on_Hf": 0.27}, "Te": {"effective_coordination_number": 3.13, "oxygen_bond_angstrom": 1.902, "share_of_its_oxygens_on_Si": 0.17, "share_of_its_oxygens_on_Hf": 0.56}}, "Si_O_Si_bridges": 45, "oxygens_on_one_Si": 6, "O_O_bonds": 0}, "structure_from_the_learned_potentials": {"cell_angstrom": [10.5, 10.5, 30.0], "elements": "O O Si Si Si Si O Si O O O Si O O O O O O O O Si Si Si Si O O O O O O O Si O O O O O O Si O Si O O O Si Si Si Si O O Si Si Si O O O Si O O O O O O Si Si Si O O O O O O Hf O O O Hf O Hf O O Hf Hf O Hf O O O O Hf O Hf Hf O O O O O O O O O O O O O O O O Hf O O Hf Hf O Hf O O O O Hf Hf Hf O Hf Hf Hf Hf O O O O O O Hf O O O O Hf Hf O O Hf Te O O Te Te O O O O O O Te Te Dy O Te O O O O Dy O O", "tags": "01000011111001110101001001000010001001101101101111101111101100010011000011211122222122212221112211222121211111121222211212121221121122211211212111111111111111111111111", "positions_angstrom": [[1.488, 1.186, 7.008], [3.688, 1.46, 9.997], [5.208, 3.607, 6.352], [2.001, 6.512, 8.573], [0.108, 1.765, 7.702], [2.524, 10.424, 6.782], [10.491, 0.235, 11.644], [6.701, 0.713, 12.106], [0.697, 2.647, 11.762], [5.495, 1.828, 11.872], [7.763, 1.166, 13.179], [10.142, 4.735, 8.002], [2.964, 9.984, 8.3], [0.935, 7.971, 12.049], [4.575, 9.5, 10.231], [9.44, 9.124, 13.342], [0.076, 7.246, 5.208], [5.925, 4.447, 17.191], [6.92, 10.474, 6.22], [3.021, 0.867, 12.459], [5.449, 0.636, 6.554], [6.545, 5.991, 6.493], [4.611, 5.939, 11.725], [3.738, 6.014, 6.217], [5.057, 3.62, 7.968], [6.753, 3.777, 9.824], [7.717, 6.801, 5.737], [5.443, 2.107, 5.875], [2.614, 6.814, 5.384], [1.752, 9.341, 5.85], [2.214, 7.04, 10.055], [5.653, 4.68, 9.031], [9.348, 0.839, 7.193], [1.266, 7.563, 7.576], [6.852, 8.225, 10.451], [9.539, 5.99, 7.181], [3.376, 6.123, 7.802], [7.007, 3.784, 14.427], [1.69, 3.813, 12.239], [9.103, 8.836, 6.323], [3.894, 1.89, 11.555], [0.358, 1.579, 9.295], [10.342, 3.314, 7.222], [8.874, 2.334, 10.715], [8.242, 3.804, 10.44], [9.23, 7.217, 6.137], [10.342, 1.655, 10.826], [5.578, 8.783, 11.273], [4.725, 5.386, 10.184], [9.194, 4.516, 9.325], [10.182, 9.087, 11.94], [4.172, 0.146, 9.179], [7.098, 4.768, 13.19], [8.08, 4.476, 11.918], [0.952, 5.195, 11.682], [2.375, 7.979, 20.294], [1.739, 6.633, 11.551], [7.96, 9.428, 8.417], [9.364, 8.748, 10.571], [7.425, 0.22, 10.686], [6.523, 4.466, 5.926], [3.907, 4.44, 5.789], [3.986, 0.092, 6.034], [7.946, 9.324, 10.015], [1.427, 7.761, 5.96], [8.323, 10.082, 6.991], [5.578, 5.076, 12.677], [3.086, 6.087, 12.315], [5.176, 6.732, 6.026], [1.083, 5.178, 8.613], [6.45, 5.825, 8.144], [5.37, 0.556, 8.174], [7.675, 1.683, 20.544], [5.801, 9.567, 17.316], [7.552, 4.28, 22.97], [1.364, 4.219, 16.684], [5.79, 9.432, 19.518], [9.29, 5.9, 21.071], [7.553, 8.061, 24.348], [0.557, 6.814, 22.767], [4.052, 4.286, 22.979], [5.803, 5.396, 23.253], [4.05, 8.064, 24.354], [8.448, 0.77, 16.24], [5.803, 0.152, 23.261], [0.552, 4.285, 22.979], [9.302, 1.515, 24.741], [3.958, 5.151, 19.216], [2.301, 1.52, 24.749], [4.052, 2.816, 24.372], [5.802, 1.517, 24.739], [0.55, 1.661, 20.628], [7.379, 6.944, 20.666], [9.823, 2.85, 15.166], [2.302, 9.212, 24.785], [2.302, 3.964, 24.792], [5.822, 5.551, 21.049], [4.594, 7.776, 18.762], [9.299, 3.96, 24.79], [0.555, 9.539, 22.969], [4.045, 1.566, 22.786], [4.205, 0.384, 18.991], [2.301, 6.769, 24.732], [0.322, 3.064, 19.056], [7.551, 1.562, 22.784], [10.087, 9.333, 17.262], [1.73, 3.815, 13.889], [5.623, 8.068, 21.005], [7.558, 5.572, 19.203], [4.658, 7.701, 16.81], [5.893, 0.326, 21.079], [4.04, 6.815, 22.768], [4.464, 0.572, 16.941], [0.554, 8.062, 24.354], [5.804, 9.208, 24.78], [2.302, 0.158, 23.266], [7.552, 9.535, 22.962], [7.511, 8.372, 19.301], [0.582, 5.578, 19.102], [4.051, 9.539, 22.969], [9.304, 4.375, 19.539], [0.552, 2.815, 24.373], [3.961, 1.517, 20.664], [9.303, 6.765, 24.721], [2.081, 4.134, 18.714], [9.302, 5.396, 23.253], [2.302, 5.402, 23.258], [3.965, 6.78, 20.563], [2.53, 2.829, 20.2], [5.805, 3.962, 24.791], [3.536, 9.19, 16.203], [3.693, 1.1, 15.123], [5.8, 6.768, 24.719], [0.554, 1.567, 22.786], [7.552, 2.813, 24.369], [2.257, 0.495, 21.207], [9.319, 0.545, 21.084], [9.301, 9.205, 24.779], [2.318, 5.578, 21.189], [5.896, 4.369, 19.27], [9.304, 0.152, 23.262], [0.764, 0.508, 18.986], [7.55, 6.808, 22.765], [0.757, 6.824, 20.695], [2.897, 10.271, 14.065], [8.622, 5.188, 16.408], [1.171, 0.228, 14.508], [8.178, 6.772, 15.5], [8.134, 9.785, 17.384], [7.797, 3.089, 18.838], [3.202, 3.378, 11.758], [4.974, 7.486, 11.933], [10.346, 8.413, 19.791], [3.782, 5.88, 16.397], [7.811, 6.192, 13.74], [0.356, 4.409, 15.144], [1.02, 9.221, 18.565], [9.553, 0.639, 14.216], [9.202, 3.07, 21.016], [4.393, 4.048, 16.132], [5.888, 9.819, 12.492], [5.796, 1.892, 16.568], [7.5, 0.37, 18.883], [3.528, 3.072, 17.546], [7.655, 2.98, 16.33], [5.678, 2.749, 20.386], [6.404, 7.135, 15.966]]}, "structure_after_r2SCAN": {"cell_angstrom": [10.5, 10.5, 30.0], "elements": "O O Si Si Si Si O Si O O O Si O O O O O O O O Si Si Si Si O O O O O O O Si O O O O O O Si O Si O O O Si Si Si Si O O Si Si Si O O O Si O O O O O O Si Si Si O O O O O O Hf O O O Hf O Hf O O Hf Hf O Hf O O O O Hf O Hf Hf O O O O O O O O O O O O O O O O Hf O O Hf Hf O Hf O O O O Hf Hf Hf O Hf Hf Hf Hf O O O O O O Hf O O O O Hf Hf O O Hf Te O O Te Te O O O O O O Te Te Dy O Te O O O O Dy O O", "tags": "01000011111001110101001001000010001001101101101111101111101100010011000011211122222122212221112211222121211111121222211212121221121122211211212111111111111111111111111", "positions_angstrom": [[1.488, 1.186, 7.008], [3.704, 1.501, 9.918], [5.208, 3.607, 6.352], [2.001, 6.512, 8.573], [0.108, 1.765, 7.702], [2.524, 10.424, 6.782], [10.46, 0.225, 11.626], [6.726, 0.727, 12.093], [0.704, 2.624, 11.733], [5.503, 1.815, 11.827], [7.802, 1.209, 13.133], [10.142, 4.735, 8.002], [2.964, 9.984, 8.3], [0.907, 7.938, 12.055], [4.581, 9.541, 10.261], [9.419, 9.144, 13.331], [0.076, 7.246, 5.208], [6.078, 4.515, 16.934], [6.92, 10.474, 6.22], [2.998, 0.883, 12.328], [5.449, 0.636, 6.554], [6.545, 5.991, 6.493], [4.612, 5.976, 11.696], [3.738, 6.014, 6.217], [5.057, 3.62, 7.968], [6.745, 3.774, 9.826], [7.717, 6.801, 5.737], [5.443, 2.107, 5.875], [2.614, 6.814, 5.384], [1.752, 9.341, 5.85], [2.209, 7.056, 10.051], [5.653, 4.68, 9.031], [9.348, 0.839, 7.193], [1.266, 7.563, 7.576], [6.837, 8.219, 10.453], [9.539, 5.99, 7.181], [3.376, 6.123, 7.802], [7.076, 3.894, 14.332], [1.728, 3.793, 12.152], [9.103, 8.836, 6.323], [3.912, 1.901, 11.476], [0.364, 1.558, 9.284], [10.342, 3.314, 7.222], [8.872, 2.333, 10.683], [8.246, 3.805, 10.407], [9.23, 7.217, 6.137], [10.333, 1.643, 10.802], [5.584, 8.808, 11.286], [4.724, 5.416, 10.162], [9.186, 4.517, 9.3], [10.164, 9.065, 11.934], [4.172, 0.146, 9.179], [7.168, 4.875, 13.103], [8.144, 4.527, 11.852], [0.968, 5.174, 11.624], [2.543, 8.152, 19.992], [1.735, 6.623, 11.538], [7.96, 9.428, 8.417], [9.356, 8.718, 10.565], [7.438, 0.203, 10.679], [6.523, 4.466, 5.926], [3.907, 4.44, 5.789], [3.986, 0.092, 6.034], [7.943, 9.306, 10.009], [1.427, 7.761, 5.96], [8.323, 10.082, 6.991], [5.634, 5.155, 12.621], [3.086, 6.081, 12.297], [5.176, 6.732, 6.026], [1.083, 5.178, 8.613], [6.45, 5.825, 8.144], [5.37, 0.556, 8.174], [7.838, 1.849, 20.24], [5.964, 9.72, 17.018], [7.713, 4.468, 22.662], [1.46, 4.454, 16.453], [5.933, 9.601, 19.239], [9.454, 6.076, 20.764], [7.714, 8.249, 24.04], [0.718, 7.002, 22.459], [4.213, 4.474, 22.671], [5.964, 5.585, 22.945], [4.212, 8.252, 24.046], [8.547, 0.871, 16.014], [5.964, 0.34, 22.953], [0.714, 4.473, 22.671], [9.463, 1.703, 24.433], [4.121, 5.315, 18.919], [2.462, 1.708, 24.441], [4.213, 3.004, 24.064], [5.964, 1.705, 24.431], [0.726, 1.82, 20.313], [7.544, 7.113, 20.362], [9.952, 2.933, 15.038], [2.464, 9.4, 24.477], [2.463, 4.152, 24.484], [5.982, 5.73, 20.75], [4.758, 7.923, 18.468], [9.46, 4.148, 24.482], [0.716, 9.727, 22.661], [4.206, 1.755, 22.478], [4.354, 0.529, 18.701], [2.462, 6.958, 24.424], [0.496, 3.237, 18.784], [7.712, 1.75, 22.476], [10.203, 9.525, 17.001], [1.811, 3.796, 13.786], [5.784, 8.245, 20.714], [7.712, 5.741, 18.904], [4.843, 7.799, 16.531], [6.044, 0.499, 20.784], [4.201, 7.003, 22.46], [4.59, 0.704, 16.656], [0.715, 8.25, 24.046], [5.966, 9.396, 24.472], [2.464, 0.346, 22.958], [7.714, 9.723, 22.654], [7.67, 8.546, 19.009], [0.744, 5.755, 18.808], [4.212, 9.727, 22.661], [9.471, 4.551, 19.236], [0.713, 3.003, 24.065], [4.12, 1.685, 20.363], [9.465, 6.953, 24.413], [2.25, 4.308, 18.42], [9.463, 5.584, 22.945], [2.463, 5.59, 22.95], [4.119, 6.951, 20.261], [2.709, 2.997, 19.901], [5.966, 4.15, 24.483], [3.681, 9.274, 15.941], [3.7, 1.172, 14.892], [5.962, 6.956, 24.411], [0.715, 1.755, 22.478], [7.713, 3.001, 24.061], [2.422, 0.666, 20.905], [9.484, 0.718, 20.769], [9.462, 9.393, 24.471], [2.472, 5.754, 20.88], [6.051, 4.537, 18.989], [9.465, 0.34, 22.954], [0.963, 0.674, 18.673], [7.712, 6.997, 22.457], [0.916, 7.009, 20.387], [2.992, 10.243, 13.906], [8.837, 5.267, 16.221], [1.257, 0.077, 14.377], [8.397, 6.872, 15.331], [8.236, 9.877, 17.124], [7.96, 3.241, 18.553], [3.228, 3.395, 11.638], [4.924, 7.532, 11.929], [10.516, 8.598, 19.488], [4.027, 5.985, 16.079], [7.892, 6.293, 13.612], [0.434, 4.515, 14.939], [1.16, 9.393, 18.233], [9.689, 0.734, 14.074], [9.345, 3.254, 20.713], [4.599, 4.132, 15.819], [5.929, 9.828, 12.509], [5.892, 2.025, 16.252], [7.64, 0.509, 18.592], [3.65, 3.226, 17.226], [7.823, 3.053, 16.168], [5.836, 2.914, 20.086], [6.658, 7.225, 15.87]]}, "notes_on_the_results": {"known_limit": "Where our DFT code holds a lanthanide's 4f shell in the core, it uses pslibrary's PAW files with an added f projector. That projector was set by agreement with VASP, so a repeat in VASP isn't wholly independent. "}, "run_times": ["melt and quench of 2 cells with the learned potential PET-MAD, 64 runs (167 atoms): 2,079 to 9,464 s each on 4 vCPUs (AMD EPYC, Intel Xeon).", "r²SCAN relaxation in our DFT code, 127 runs (167 atoms): 166 to 764 s each on 16 vCPUs (AMD EPYC, Intel Xeon).", "HSE06 single point in our DFT code, 4 runs (167 atoms): 463 to 773 s each on 16 vCPUs (AMD EPYC)."]}